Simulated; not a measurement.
{"formula": "Nb6Co16Si7", "space_group": "Fm-3m", "property": "electron–phonon coupling and superconductivity", "method": {"name": "An attempt at harmonic phonons and their coupling to the electrons by linear response in r²SCAN, without spin–orbit coupling, and then at the isotropic Eliashberg equations, with an assumed μ* of 0.13, the conventional value (arXiv:cond-mat/9604124), which we take at the phonons' root mean square energy", "program": "dft", "known_error": "In our tests on 39 superconductors it gave 0.3 to 5.5 times the measured transition temperature, and typically 1.3 times, on 20 its λ was typically 1.5 times the value inferred from experiment, and a few metals that hardly superconduct, or don't, got transitions of up to 12 K."}, "notes": ["The remaining notes are on the crystal's structure and ground state.", "r²SCAN can give a metal moments that are too large, or that the real one lacks, and can choose the wrong order."], "caution": "Some of these results are doubtful; see the notes after them.", "values": {"electron_phonon_coupling_lambda": null, "superconducting_temperature_K": null}, "structure": {"cell": {"a": 11.165}, "sites": [["Nb", "24e", 0.2952, 0, 0], ["Co", "32f", 0.1185, 0.1185, 0.1185], ["Co", "32f", 0.3289, 0.3289, 0.3289], ["Si", "4a", 0, 0, 0], ["Si", "24d", 0, 0.25, 0.25]], "relaxed_in": "r²SCAN", "starting_structure": "a calculated one from the Materials Project"}, "ground_state": {"method": "r²SCAN", "program": "dft", "energy_above_hull_meV_per_atom": 0, "magnetic_order": "antiferromagnetic"}, "notes_on_the_results": {"notes": ["No value is given. The ground state has moments, which a run in PBEsol didn't keep, and this calculation is of the crystal without them.", "It is a semimetal or a poor metal, with a plasma energy of 1.3 eV in r²SCAN, whose few carriers depend too much on the functional and the mesh. The run's numbers follow all the same. They may be far off.", "The DFT code relaxed the crystal again in r²SCAN, where its volume is 2.0% smaller. Linear response gave its harmonic phonons and their coupling to the electrons, on a mesh that stands for a supercell 11 Å wide. The electrons' smearing of 0.4 eV, with which the phonons were calculated, can hide a weak charge-density wave. For the sums over the Fermi surface, the phonons and their coupling were interpolated onto a much denser mesh.", "Coupling: λ = 0.51, with 1.18 states per eV per atom at r²SCAN's Fermi level. The density of states is averaged over much less than 0.1 eV, and a mean over that range differs from it. The phonons that couple have a logarithmic mean of 24.1 meV and a root mean square of 27.1 meV, so λ⟨ω²⟩ = 373 meV². That product goes inversely as the mass of the atoms that move, so it weighs light atoms most, and compares the strength of scattering only between crystals of like masses. The highest phonon is 59.5 meV.", "Phonons under 24.0 meV give half of λ. By wavevector, the 45% of the zone that couples most strongly gives half. The three lowest of the 87 branches give 5%. By the atoms that move, Nb gives 0.14, Co gives 0.31 and Si gives 0.06.", "Transition: the isotropic Eliashberg equations give 2.0 K with an assumed repulsion of μ* = 0.13 at the phonons' root mean square energy, 3.3 K with 0.10 and 1.0 K with 0.16. McMillan's formula gives 2.2 K, and Allen and Dynes's 2.2 K.", "The anisotropic equations, which let the gap vary over the Fermi surface as it can in a clean crystal, and follow the density of states away from the Fermi level, give 2.8 K. At a quarter of that temperature, the middle 90% of the states at the Fermi level have gaps of 0.36 to 0.50 meV, a spread of 35% of their mean.", "The coupling makes the electrons 1 + λ = 1.51 times as heavy, and with that their heat capacity over the temperature is γ = 121.47 mJ/(mol K²) per formula unit. The bands alone give a plasma energy of E = 1.3 eV and a Fermi speed of v = 0.08 × 10⁶ m/s, in the mean over directions. Without defects, the London penetration depth is then ħc√(1 + λ)/E = 181 nm. Mitrović's fit gives a superconducting gap of Δ = 0.3 meV for the isotropic transition, and so a coherence length of ħv/(πΔ(1 + λ)) = 38.4 nm.", "With an eighth of the points on the mesh for the Fermi surface, λ comes out within 1%, and the transition within 0.1 K. The density of states on the mesh for the Fermi surface is 22% above the converged one, so λ is probably about as much too high. The figure that is given for the states at the Fermi level is the converged one, and not the mesh's. The phonons' own mesh wasn't refined. At q = (0.5, 0.5, 0.5) in the reciprocal axes of the cell that is given, where a distortion would double the primitive cell, the phonons are merely interpolated, so an instability there could be missed.", "The Fermi level lies on a narrow peak, where the density of states is 56% above its mean over about 0.2 eV either way. The smeared phonons don't feel that peak, and scattering would wash it out, so λ may be too high. Spin fluctuations are left out, and if they are strong here they would lower the transition, or remove it."]}, "run_times": {"this_property": ["r²SCAN single point (29 atoms, 3×3×3 k-mesh): 12 s on 4 vCPUs (Intel Xeon).", "r²SCAN single point (29 atoms, 7×7×7 k-mesh): 12 s on 16 vCPUs (AMD EPYC).", "r²SCAN relaxation (29 atoms, 5×5×5 k-mesh, 6 steps): 12 s on 16 vCPUs (AMD EPYC).", "r²SCAN DFPT electron–phonon coupling with its ground state, Boltzmann resistivity and Eliashberg equations (29 atoms, 108 k-points, 4-point q-mesh, 2,048-point fine k- and q-mesh): 2.2 h on 60 vCPUs (Intel Xeon).", "Together these used 135 vCPU-hours."]}}